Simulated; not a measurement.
{"formula": "Na3Co(CO3)2Cl", "space_group": "Fd-3", "property": "dielectric response", "method": {"name": "r²SCAN+U (U = 2.3 eV on Co) finite displacements for the vibrations and the Born charges, by forces and Berry phases, and HSE06 perturbation theory for the electronic permittivity, at 0 K, in its magnetic order", "program": "dft", "known_error": "In our tests of this method on magnetic insulators in which HSE06 gave a value, most of them with a U, the electronic permittivity was typically 5% from the measured one (12 crystals, whose mean errors reached 10%), and the static one typically 7% (15, many measured at room temperature, whose mean errors reached 21%)."}, "notes": ["Perturbation theory here doesn't take r²SCAN with spin, so the electronic permittivity is HSE06's, on the same structure.", "The indices and the reflectance, at normal incidence, hold well below the gap and above the vibrations, and the polarisability is by Clausius and Mossotti's relation.", "Tensors have x along a and y in the plane of a and b, and a Born tensor is that of the atom at its site's listed position, with a row for each direction of the field.", "The listed frequencies are harmonic, at Γ and transverse, with each degenerate set given once. Stability away from Γ wasn't calculated.", "The remaining notes are on the crystal's structure and ground state.", "In our tests on oxides, the gap in r²SCAN with a U missed measured ones by 0.5 eV on average, and was about as often too wide as too narrow.", "r²SCAN+U can choose the wrong magnetic order, or give one to a crystal that really has none."], "caution": "The crystal's structure or ground state is in some doubt; see the notes after the results.", "structure": {"origin_choice": 2, "cell": {"a": 13.982}, "sites": [["Na", "48f", 0.4011, 0.125, 0.125], ["Co", "16c", 0, 0, 0], ["C", "32e", 0.2177, 0.2177, 0.2177], ["O", "96g", 0.0172, 0.1025, 0.2753], ["Cl", "16d", 0.5, 0.5, 0.5]], "relaxed_in": "r²SCAN+U (U = 2.3 eV on Co)", "starting_structure": "a measured one from the Crystallography Open Database"}, "values": {"static_permittivity": 5.81, "electronic_permittivity": 2.45, "ionic_permittivity": 3.36, "refractive_index": 1.56, "principal_refractive_indices": [1.565, 1.565, 1.565], "birefringence": 0.0, "reflectance_below_the_gap": 0.048, "electronic_polarisability_Å3_per_formula_unit": 13.3, "static_permittivity_tensor": [[5.81, 0, 0], [0, 5.81, 0], [0, 0, 5.81]], "electronic_permittivity_tensor": [[2.45, 0, 0], [0, 2.45, 0], [0, 0, 2.45]], "born_charges_e": [{"site": "Na", "mean": 1.1, "tensor": [[1.07, 0, 0], [0, 1.12, -0.06], [0, 0.02, 1.11]]}, {"site": "Co", "mean": 2.29, "tensor": [[2.29, 0.24, 0.34], [0.34, 2.29, 0.24], [0.24, 0.34, 2.29]]}, {"site": "C", "mean": 2.25, "tensor": [[2.25, -1.24, -0.82], [-0.82, 2.25, -1.24], [-1.24, -0.82, 2.25]]}, {"site": "O", "mean": -1.51, "tensor": [[-0.96, 0.47, 0.16], [0.3, -2.09, -0.8], [0.06, -0.72, -1.48]]}, {"site": "Cl", "mean": -1.02, "tensor": [[-1.02, 0.02, 0.05], [0.05, -1.02, 0.02], [0.02, 0.05, -1.02]]}], "infrared_active_frequencies_cm-1": [60, 93, 121, 122, 142, 159, 166, 176, 191, 199, 215, 241, 253, 283, 299, 320, 707, 711, 859, 1100, 1421, 1435], "permittivity_that_each_adds": [0.08, 0.05, 0.14, 0.0, 0.2, 0.01, 0.04, 0.08, 0.07, 0.46, 0.72, 0.76, 0.02, 0.22, 0.0, 0.21, 0.0, 0.0, 0.01, 0.0, 0.19, 0.1], "other_optical_frequencies_cm-1": [107, 111, 117, 128, 136, 146, 150, 169, 172, 174, 188, 194, 206, 206, 219, 222, 224, 231, 244, 245, 252, 258, 273, 295, 301, 317, 318, 698, 707, 707, 712, 858, 871, 872, 1096, 1096, 1105, 1397, 1406, 1460, 1541], "highest_polar_longitudinal_frequency_cm-1": 1512}, "ground_state": {"method": "r²SCAN+U", "program": "dft", "energy_above_hull_meV_per_atom": 0, "magnetic_order": "ferromagnetic", "kind_of_order_is_decided_in_this_method": false}, "notes_on_the_results": {"notes": ["Of the 3.36 that the ions add to the mean permittivity, 0.76 comes from the vibration at 241 cm⁻¹ (kinetic energy 45% O and 44% Na), 0.72 from that at 215 cm⁻¹ (44% Na and 36% O) and 0.46 from that at 199 cm⁻¹ (66% Na and 25% O). The lowest vibration that adds 0.1 or more is at 121 cm⁻¹ (34% O, 32% Co and 19% Cl), and adds 0.14. The polar vibrations' mean frequency, weighted by what each adds and taken over inverse squares, is 206 cm⁻¹. That leaves out those under 93 cm⁻¹, which together add only 0.08.", "The lowest optical vibration's kinetic energy is 64% Cl, 13% Na, 12% O and 10% Co, and the highest one's 70% C and 29% O.", "The structure's symmetry forbids piezoelectricity.", "For comparison, the crystal was relaxed again and calculated wholly in PBEsol, with a U of 3.32 eV on Co. Its volume there is 0.2% larger. Its gap on the k-mesh is then 2.73 eV. That gives a mean electronic permittivity of 2.70 and a static one of 6.40, with the lowest vibration at 61 cm⁻¹. That relaxation, and any run in PBEsol with phonons or Berry phases, count in this record's times, but not in its values.", "The remaining notes are on the crystal's structure and ground state.", "The magnetic order is undecided, since the lowest states are too close to rank with confidence."]}, "run_times": {"this_property": ["r²SCAN+U finite-difference Γ-point phonons with their ground state (52 atoms, 16 k-points, spin-polarised): 10 min on 16 vCPUs (AMD EPYC).", "r²SCAN+U single point with Berry-phase polarisation, 15 runs (52 atoms, 3×3×3 k-mesh, spin-polarised): 10 s to 2.1 min each on 16 vCPUs (AMD EPYC), summing to 17 min.", "HSE06 single point (52 atoms, 2×2×2 k-mesh, spin-polarised): 6.6 min on 16 vCPUs (AMD EPYC).", "HSE06 DFPT permittivity and Born charges with their ground state (52 atoms, 2×2×2 k-mesh, further k-points of its own for the field's response, spin-polarised): 5.5 min on 32 vCPUs (AMD EPYC).", "PBEsol+U single point, 2 runs (52 atoms, 16 k-points, spin-polarised): 27 to 49 s each on 4 vCPUs (AMD EPYC).", "PBEsol+U single point, 2 runs (52 atoms, 16 k-points, spin-polarised): 26 to 28 s each on 16 vCPUs (AMD EPYC).", "PBEsol+U search for the lowest filling of the orbitals, 2 runs (52 atoms, spin-polarised, light settings): 5.5 min (2×2×2 k-mesh) and 5.5 min (6 k-points) on 16 vCPUs (AMD EPYC).", "PBEsol+U relaxation, 4 runs (52 atoms, spin-polarised): from 24 s (16 k-points, 6 steps) to 66 s (4×4×4 k-mesh, 2 steps) on 16 vCPUs (AMD EPYC), summing to 2.9 min.", "PBEsol+U single point with band energies, 2 runs (52 atoms, 4×4×4 k-mesh, spin-polarised): 76 s (bands at 30 k-points) and 87 s (bands at 60 k-points) on 16 vCPUs (AMD EPYC).", "PBEsol+U DFPT Γ-point phonons, permittivity and Born charges with their ground state (52 atoms, 3×3×3 k-mesh, 4×4×4 k-mesh for the field's response in a reduced basis, spin-polarised): 4.9 h on 32 vCPUs (Intel Xeon).", "Together these used 172 vCPU-hours."]}}